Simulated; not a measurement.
{"formula": "KNF5", "space_group": "C2/m", "property": "refractive index and optical absorption", "method": {"name": "r²SCAN+rVV10 by independent particles, moved to HSE06's gap, without excitons, local fields, phonons or spin–orbit coupling", "program": "dft", "known_error": "We have no test on magnets, and in our tests on 54 other crystals with direct gaps over 1.2 eV, it missed the refractive index measured below the gap by 3% on average."}, "notes": ["In a magnet one shift for all transitions is crude, and those within an ion's own shell, which colour many such crystals, are missing. Local fields would lower the index and the absorption most for light polarised perpendicular to its layers. In our tests on four layered semiconductors, that index less the one within the layers was 0.2 to 0.6 too high, so a large birefringence may be half the real one, and a small one many times too small or of the wrong sign.", "The onsets share the error of HSE06's gap. We have no test on such magnets, and in our tests on 44 magnetic insulators of 3d metals HSE06 missed the measured gap by 0.7 eV on average.", "Coordinates of k are in the reciprocal axes of the conventional cell.", "The remaining notes are on the crystal's structure and ground state.", "Where the moments lie on non-metals, the gap in r²SCAN+rVV10 can be far narrower than a hybrid functional's.", "r²SCAN+rVV10 can choose the wrong magnetic order, or give one to a crystal that really has none."], "caution": "Some of these results are doubtful; see the notes after them.", "values": {"refractive_index_at_long_wavelengths": 1.44, "electronic_permittivity": 2.07, "refractive_index_at_589_nm": 1.46, "refractive_index_at_589_nm_by_polarisation": {"along a": 1.32, "along b": 1.4, "perpendicular to the ab plane": 1.63}, "birefringence_at_long_wavelengths": 0.268, "birefringence_at_589_nm": 0.304, "abbe_number": 32, "onset_of_direct_absorption_at_1_per_μm_eV": 4.46, "onset_above_band_gap_eV": 0.06, "onset_of_direct_absorption_at_10_per_μm_eV": 4.68, "direct_absorption_at_589_nm_per_μm": 0, "efficiency_of_an_ideal_solar_cell_0.5_μm_thick_by_direct_absorption_percent": 0.0}, "structure": {"cell": {"a": 7.045, "b": 7.272, "c": 8.402, "beta": 97.17}, "sites": [["K", "4e", 0.25, 0.25, 0], ["N", "4i", 0.2145, 0, 0.4193], ["F", "4i", 0.0135, 0, 0.1171], ["F", "4i", 0.2982, 0, 0.5761], ["F", "4i", 0.4802, 0, 0.8833], ["F", "8j", 0.1942, 0.3523, 0.6428]], "relaxed_in": "r²SCAN+rVV10", "starting_structure": "a calculated one from the Alexandria database"}, "ground_state": {"method": "r²SCAN+rVV10", "program": "dft", "energy_above_hull_meV_per_atom": 28, "magnetic_order": "ferromagnetic", "kind_of_order_is_decided_in_this_method": false}, "notes_on_the_results": {"notes": ["Every transition is moved up by 1.88 eV, which makes the least direct gap 4.42 eV, as in HSE06. The band gap in HSE06 is 4.40 eV, and without phonons nothing is absorbed between the two.", "The transition across r²SCAN+rVV10's least direct gap, at the zone-boundary point k = (1, 0, −0.5), is weak: its Kane energy 2|p|²/m is 0.01 eV, as a mean over polarisations. The first transition at that point whose mean Kane energy is 1 eV or more lies 1.25 eV higher.", "Some polarisation reaches 1 per μm at 4.43 eV, but from 7.41 to 8.27 eV none does, and only at 9.19 eV do they all. The first polarisation lies along c and the last at 39° from a, 56° apart. In between, the strongest absorption falls back to 0.00 per μm, at 7.71 eV.", "Up to 11 eV, the mean ε₂, smoothed by 0.1 eV, has peaks of 0.83 at 5.1 eV, 4.5 at 5.8 eV and 1.7 at 10.0 eV.", "A weaker band lies below the main absorption, and the onset at 1 per μm may be either's.", "The remaining notes are on the crystal's structure and ground state.", "The crystal's relaxation began in space group P-1 with 14 atoms in the primitive cell, and ended within 0.03 Å of the higher symmetry of space group C2/m.", "The magnetic order is undecided, since the lowest states are too close to rank with confidence."]}, "run_times": {"this_property": ["HSE06 single point with band energies (14 atoms, 32 k-points, bands at 1 k-point, spin-polarised): 18 s on 16 vCPUs (Intel Xeon).", "r²SCAN+rVV10 single point with independent-particle optics (14 atoms, 256 k-points, 95 bands, k·p interpolation between the k-points, spin-polarised): 30 s on 16 vCPUs (AMD EPYC).", "r²SCAN+rVV10 single point with independent-particle optics (14 atoms, 256 k-points, 1 k-point for the optics, 24 empty bands, spin-polarised): 46 s on 16 vCPUs (AMD EPYC).", "Together these used 25 vCPU-minutes."]}}